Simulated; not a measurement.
{"formula": "K2NpTe3", "space_group": "C2/m", "property": "band gap", "method": {"name": "HSE06, without phonons or spin–orbit coupling", "program": "dft", "known_error": "We have no test on such magnets, and in our tests on four magnetic dioxides of actinides HSE06 missed the measured gap by 0.3 eV on average."}, "notes": ["Spin–orbit coupling, which is left out, splits a partly filled f shell, and may change this gap markedly.", "Coordinates of k are in the reciprocal axes of the conventional cell.", "The remaining notes are on the crystal's structure and ground state.", "A partly filled 5f shell has several states in r²SCAN, and a calculation can end in one that is up to 0.1 eV per atom above the lowest, with another gap and another ranking of the magnetic orders.", "The ground state's moments on neptunium are the spins alone, without the orbital moments that spin–orbit coupling brings. The real moments on neptunium, and their order, may be quite different, or they may vanish.", "r²SCAN+rVV10 can choose the wrong magnetic order, or give one to a crystal that really has none."], "values": {"band_gap_eV": 1.75, "gap_type": "indirect", "valence_top_at": "zone-boundary point k = (0.5, 0.5, −0.5)", "conduction_bottom_at": "zone-boundary point k = (0, 0, 0.5)", "least_direct_gap_eV": 1.8, "least_direct_gap_at": "zone-boundary point k = (0.5, 0.5, −0.5)", "band_gap_with_spin_orbit_eV": null}, "structure": {"cell": {"a": 8.027, "b": 13.904, "c": 8.461, "beta": 108.58}, "sites": [["K", "2a", 0, 0, 0], ["K", "2d", 0, 0.5, 0.5], ["K", "4g", 0, 0.3464, 0], ["Np", "4h", 0, 0.168, 0.5], ["Te", "4i", 0.2055, 0, 0.7115], ["Te", "8j", 0.2428, 0.1837, 0.2833]], "relaxed_in": "r²SCAN+rVV10", "starting_structure": "a calculated one from the Alexandria database"}, "ground_state": {"method": "r²SCAN+rVV10", "program": "dft", "energy_above_hull_meV_per_atom": 0, "band_gap_eV": 1.12, "band_gap_with_spin_orbit_eV": 0.86, "magnetic_order": "antiferromagnetic"}, "notes_on_the_results": {"notes": ["HSE06 with spin–orbit coupling isn't set up here for magnets. The change that the coupling makes in r²SCAN+rVV10 would leave a gap of 1.49 eV, but what it does to this partly filled shell there needn't hold in HSE06."]}, "run_times": {"this_property": ["HSE06 single point with band energies (12 atoms, 3×3×3 k-mesh, bands at 7 k-points, spin-polarised): 21 min on 16 vCPUs (Intel Xeon).", "HSE06 single point with band energies (12 atoms, 3×3×3 k-mesh, bands at 7 k-points, spin-polarised): 23 min on 32 vCPUs (Intel Xeon).", "PBEsol+U single point, with its SCF unconverged (12 atoms, 8 k-points, spin-polarised): 2.3 min on 4 vCPUs (Intel Xeon).", "PBEsol+U single point, 2 runs (12 atoms, 8 k-points, spin-polarised): 89 s to 5.1 min each on 4 vCPUs (Intel Xeon).", "PBEsol+U search for the lowest filling of the orbitals (12 atoms, 8 k-points, spin-polarised, light settings): 5.8 min on 4 vCPUs (Intel Xeon).", "Together these used 19 vCPU-hours."]}}